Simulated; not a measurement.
{"formula": "LaBiCu2O2S2", "space_group": "P4mm", "property": "point defect", "of": {"defect": "F on O's site"}, "method": {"name": "r²SCAN supercell at one k-point, searched from several starting structures in PBEsol, corrected for its size, and set against HSE06's band edges", "program": "VASP 6.6.1, with our DFT code for the band edges and the permittivity, and pydefect 0.10.1 for the correction"}, "notes": ["Charges from +1 to −1 were calculated, in a supercell of 64 atoms whose images lie 11.1 Å apart. There, at one mean-value k-point, away from Γ, VASP relaxed ten defect structures with PBEsol, and then, with r²SCAN, the best at each charge that the defect held. A relaxation stops, often at its first step in the second functional, once it is predicted to gain under 4 meV more in the first or 8 meV in the second, and that gain is counted. One that runs out of steps may have up to 50 meV left. The size correction (after Kumagai and Oba) uses a static permittivity of 22 to 44 by axis.", "Only the nearest neighbours are listed, so longer bonds may be left out.", "The remaining notes are on the crystal's structure and ground state.", "r²SCAN binds monovalent Cu in oxides too weakly against divalent Cu and the metal, by about 0.1 eV for each Cu atom in our test against measurement. So it makes Cu₂O unstable against CuO and Cu, though the real one is stable.", "The ground state's two gaps alone don't show whether spin–orbit coupling has inverted the bands.", "r²SCAN puts Cu's and Ag's filled d levels too high, so such a compound's gap is typically 0.6 to 1.1 eV too narrow, and can close.", "With spin–orbit coupling a gap in r²SCAN is usually too narrow, unless the bands are inverted, so it needn't be nearer the real one than the gap without."], "caution": "Some of these results are doubtful; see the notes after them.", "structure": {"cell": {"a": 3.924, "c": 8.579}, "sites": [["La", "1a", 0, 0, 0], ["Bi", "1b", 0.5, 0.5, 0.2965], ["Cu", "2c", 0.5, 0, 0.6567], ["O", "2c", 0.5, 0, 0.1614], ["S", "1a", 0, 0, 0.5071], ["S", "1b", 0.5, 0.5, 0.8286]], "relaxed_in": "r²SCAN", "starting_structure": "a calculated one from the Open Quantum Materials Database"}, "values": {"host_band_gap_eV": 1.42, "stable_charges": [1, 0], "further_charges_may_be_stable": true, "transition_levels": [{"charges": "+1/0", "above_valence_band_eV": 1.42, "below_conduction_band_eV": 0.0, "kind": "shallow donor"}], "formation_energy_with_fermi_level_at_valence_band_top_eV": {"+1": -0.04, "0": 1.38}, "formation_energy_with_fermi_level_in_mid_gap_eV": 0.67, "growth_for_these_energies": {"favours_the_defect": "most", "chemical_potentials_from_elements_at_0_K_eV": {"F": -4.09, "O": -2.29}, "in_equilibrium_with": ["elemental Cu", "solid BiCuOS from OQMD", "solid LaCuOS from the Materials Project", "solid BiCuS₂ from the Materials Project", "solid LaOF from the Materials Project"]}}, "ground_state": {"method": "r²SCAN", "program": "our DFT code", "energy_above_hull_meV_per_atom": 2, "magnetic_order": "none"}, "notes_on_the_results": {"notes": ["Aligned by the mean electrostatic potential, HSE06's valence-band top lies 0.66 eV below r²SCAN's, and its conduction-band bottom 0.01 eV above r²SCAN's, whose gap is 0.75 eV with the supercell's settings. These values leave out spin–orbit coupling, which narrows the ground state's gap by 0.22 eV. Unless it is said below, a deep level stays put while those edges move, so its depth changes by that edge's shift.", "The level (+1/0) is shallow: no deeper state of its electron was found by a search that began in PBEsol, and a hydrogen-like model with a calculated band mass of 0.3 free-electron masses binds it by under 0.01 eV.", "At a charge of +1, it has 2 La at 2.43 Å, 2 Bi at 2.53 Å and 4 O at 2.73 Å, where O had 2 Bi at 2.28 Å, 2 La at 2.40 Å and 4 O at 2.77 Å.", "These energies put the crystal 2 meV per atom above its competing phases of other formulas, which is within the functional's error, so it is taken as level with them, which narrows the chemical potentials' range or fixes them.", "At a charge of −1 the extra electrons spread widely from each of the search's usual starting structures that settled in PBEsol, whose conduction band lies too low. A DX centre isn't ruled out.", "F₂ and O₂ are taken as no richer than at 1000 K and 1 bar, and all else is at 0 K. With the Fermi level less than 0.04 eV above the valence-band top its energy is below zero, so it would form until it had pushed the Fermi level back."], "on_the_method": {"known_error": "Twenty donors' levels were 0.15 eV from measured ones on average, but the seven deeper than 0.1 eV were 0.4 off and the worst 1.4; formation energies were 0.5 eV off for Schottky and Frenkel pairs, nearly all in halides, and a like calculation of neutral oxygen vacancies was 0.8 eV off."}}, "run_times": {"this_property": ["Our DFT code, r²SCAN single point, 2 runs (8 atoms): 11 s (64 k-points) and 16 s (294 k-points) on 4 vCPUs (Intel Xeon).", "Our DFT code, HSE06 single point (8 atoms, 128 k-points): 41 s on 16 vCPUs (Intel Xeon).", "Our DFT code, r²SCAN single point with band energies (8 atoms, 128 k-points, bands at 4 k-points): 11 s on 4 vCPUs (Intel Xeon).", "Our DFT code, r²SCAN DFPT Γ-point phonons, permittivity and Born charges with their ground state (8 atoms, 294 k-points, further k-points of its own for the field's response): 53 s on 16 vCPUs (AMD EPYC).", "pydefect, finite-size charge corrections, 10 runs: 2 to 4 s each on 4 vCPUs, summing to 25 s.", "Its runs, timed or not, include those on the perfect crystal, and any on an element, but not those behind its hull of competing phases."]}}